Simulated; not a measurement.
{"formula": "Sc6Fe2Sn", "space_group": "Immm", "property": "Bader charges", "method": {"name": "r²SCAN, with Bader's analysis of the density", "program": "our DFT code", "known_error": "In our tests on over 100 crystals, our DFT code's and VASP's mean charges of an element differed by 0.01 e in the median, and by about 0.3 e at most, in perchlorates, where our DFT code's match a calculation with all the electrons."}, "notes": ["Sites are numbered by element in the order of the structure's list, and are given only where an element's atoms differ by 0.05 e or more.", "A Bader charge is not an oxidation state: in a salt it's usually smaller, and in an alloy it also counts how the atoms share the space.", "Our own script averages the atoms' charges, and gives any maximum of the density on a bond between two like atoms of a non-metal or metalloid to those atoms.", "Electrons between the atoms, as in an electride, count as an atom's unless the density has a maximum there.", "The values leave out spin–orbit coupling.", "The remaining notes are on the crystal's structure and ground state.", "r²SCAN puts the magnetic metals Cr, Fe and Co too low in energy beside many of their compounds, so one that has been made can seem unstable, most of all where that element is among its competing phases.", "r²SCAN can give a metal moments that are too large, or that the real one lacks, and can choose the wrong order."], "structure": {"cell": {"a": 8.899, "b": 8.982, "c": 9.437}, "sites": [["Sc", "8l", 0, 0.2033, 0.1868], ["Sc", "8m", 0.2839, 0, 0.2384], ["Sc", "8n", 0.3114, 0.2835, 0], ["Fe", "4e", 0.1243, 0, 0], ["Fe", "4i", 0, 0, 0.3854], ["Sn", "2b", 0, 0.5, 0.5], ["Sn", "2d", 0.5, 0, 0.5]], "relaxed_in": "r²SCAN", "starting_structure": "a calculated one from the Alexandria database"}, "values": {"mean_charges_e": {"Sc": 1.14, "Fe": -2.24, "Sn": -2.37}, "charges_of_unlike_sites_e": {"Sc1": 1.19, "Sc2": 0.97, "Sc3": 1.26, "Fe1": -2.02, "Fe2": -2.46, "Sn1": -2.24, "Sn2": -2.5}, "mean_basin_volumes_Å3": {"Sc": 15.2, "Fe": 27.8, "Sn": 41.5}}, "ground_state": {"method": "r²SCAN", "program": "our DFT code", "energy_above_hull_meV_per_atom": 51, "magnetic_order": "ferromagnetic"}, "run_times": {"this_property": ["Our DFT code, r²SCAN single point with Bader charges (18 atoms, 256 k-points, spin-polarised): 2.5 min on 16 vCPUs (Intel Xeon)."]}}